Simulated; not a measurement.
{"formula": "HfZrInC", "space_group": "P-3m1", "property": "orbital make-up of the electronic states", "method": {"name": "r²SCAN, with Löwdin's projections of the states", "program": "our DFT code", "known_error": "In our tests on 61 crystals, our DFT code and VASP agreed within 0.05 eV on a centre and 1 point on a share nine times in ten, but another choice of orbitals often changes a share by 10 to 60% of itself, and typically moves a centre by 0.1 eV, or by 0.3 for an early metal's d and 0.7 for a metal's p."}, "notes": ["Our DFT code projects the states on free atoms' orbitals, made orthogonal by Löwdin's method, and our own script averages over energy, so counts and shares are approximate.", "A shell's centre is the mean energy of the middle 80% of its filled states, over all its element's atoms, and its marks are the means around their 10% and 90% points. Its count includes its share of the bonds, so a formally empty shell has one too.", "Energies are from the Fermi level, and states are counted down to −17 eV. A shell may have gaps between its marks, so its centre is a mean and needn't be a level. Weight in a distant band can pull a mark far out, and the centre too.", "Densities of states are of both spins, and are converged to about 5%, except beside narrow peaks and in dips. Those at the Fermi level are averaged over about 0.1 eV, so beside a steep edge they take in its tail.", "The rest of the states lies in shells that aren't named, such as most elements' outer s, or in no orbital, as between the atoms. Most metals' empty p shells aren't projected on, so their neighbours' counts and shares take in part of that weight.", "These states are calculated without spin–orbit coupling, which would split Hf 5d and In 5p."], "structure": {"cell": {"a": 3.338, "c": 14.918}, "sites": [["Hf", "2d", "1/3", "2/3", 0.0812], ["Zr", "2d", "1/3", "2/3", 0.4167], ["In", "2d", "1/3", "2/3", 0.7524], ["C", "1a", 0, 0, 0], ["C", "1b", 0, 0, 0.5]], "relaxed_in": "r²SCAN", "starting_structure": "a calculated one from the Open Quantum Materials Database"}, "values": {"filled_shells": {"Hf 5d": {"electrons_per_atom": 2.9, "centre_eV": null, "lower_mark_eV": null, "upper_mark_eV": -0.5}, "Zr 4d": {"electrons_per_atom": 2.9, "centre_eV": -2.42, "lower_mark_eV": null, "upper_mark_eV": -0.6}, "In 5s": {"electrons_per_atom": 1.2, "centre_eV": -5.28, "lower_mark_eV": -7.8, "upper_mark_eV": -2.2}, "In 5p": {"electrons_per_atom": 2.2, "centre_eV": -2.35, "lower_mark_eV": null, "upper_mark_eV": -0.7}, "C 2p": {"electrons_per_atom": 3.3, "centre_eV": -3.4, "lower_mark_eV": -4.8, "upper_mark_eV": -2.3}}, "states_at_the_fermi_level_per_eV_per_atom": 0.24, "mean_states_per_eV_per_atom_in_ranges_from_the_fermi_level": {"−1.5 to 0 eV": 0.6, "−0.3 to 0 eV": 0.28, "0 to 0.3 eV": 0.23, "0 to 1.5 eV": 0.34}, "shares_at_the_fermi_level_percent": {"Zr 4d": 39, "Hf 5d": 39, "In 5p": 11, "In 5s": 3, "C 2p": 3, "the rest": 4}, "states_at_the_fermi_level_per_eV_per_atom_of_its_element": {"Hf 5d": 0.38, "Zr 4d": 0.39, "In 5s": 0.03, "In 5p": 0.11, "C 2p": 0.029}}, "ground_state": {"method": "r²SCAN", "program": "our DFT code", "energy_above_hull_meV_per_atom": 2, "magnetic_order": "none"}, "notes_on_the_results": {"notes": ["Part of Hf 5d lies far down, among the s bands, which pull its lower mark down to −7.9 eV, and can pull its centre too, which comes out at −2.69 eV, so neither is given as a value.", "Part of Zr 4d lies far down, among the s bands, which pull its lower mark down to −7.0 eV, so that isn't given as a value.", "Part of In 5p lies far down, among the s bands, which pull its lower mark down to −6.4 eV, so that isn't given as a value.", "Within 1.5 eV of the Fermi level the density of states, per eV and atom and averaged over about 0.1 eV, is highest (0.90) at −1.40 eV. It stays above half of that from −1.83 to −0.48 eV, which reaches beyond those 1.5 eV. Within 1.5 eV of the Fermi level it is lowest (0.23) at +0.15 eV."]}, "run_times": {"this_property": ["Our DFT code, r²SCAN single point with density of states (8 atoms, 432 k-points, 2,645-point k-mesh for the density of states): 10 s on 16 vCPUs (AMD EPYC)."]}}